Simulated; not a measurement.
{"formula": "Y4AuSe3", "space_group": "Cmmm", "property": "electric field gradients and quadrupole couplings", "method": {"name": "r²SCAN", "program": "dft", "known_error": "These runs use's own PAW data, which differ from the ground state's."}, "notes": ["The gradients are for atoms at rest. Vzz is the tensor's principal value of largest size. A coupling is the size of eQVzz/h, for the isotope's tabulated quadrupole moment Q (Stone, IAEA, INDC(NDS)-0833, 2021). A site's number counts its element's sites in the structure's order.", "Spin–orbit coupling is left out, which can move the gradients at and beside Au. In our tests it moved some heavy elements' by next to nothing, and Bi's in Bi₂Se₃ by over half."], "caution": "Some of these results are doubtful; see the notes after them.", "values": {"sites": {"Y1": {"Vzz_1e21_V_per_m2": 2.62, "asymmetry": 0.21}, "Y2": {"Vzz_1e21_V_per_m2": -4.39, "asymmetry": 0.36}, "Au": {"Vzz_1e21_V_per_m2": 28.3, "asymmetry": 0.42, "Vzz_axis": "along c", "isotope": "197Au", "quadrupole_coupling_size_MHz": 374, "highest_NQR_line_MHz": 193}, "Se1": {"Vzz_1e21_V_per_m2": -2.81, "asymmetry": 1.0}, "Se2": {"Vzz_1e21_V_per_m2": 3.55, "asymmetry": 0.7}}}, "structure": {"cell": {"a": 8.409, "b": 11.694, "c": 4.016}, "sites": [["Y", "4g", 0.2578, 0, 0], ["Y", "4j", 0, 0.2533, 0.5], ["Au", "2c", 0.5, 0, 0.5], ["Se", "2d", 0, 0, 0.5], ["Se", "4e", 0.25, 0.25, 0]], "relaxed_in": "r²SCAN", "starting_structure": "a calculated one from the Alexandria database"}, "ground_state": {"method": "r²SCAN", "program": "dft", "energy_above_hull_meV_per_atom": 25, "magnetic_order": "none"}, "notes_on_the_results": {"notes": ["By Löwdin's projections in the DFT code, Au's d orbitals hold 9.52 electrons, and dxy + dx²−y² − (dxz + dyz)/2 − dz² is −0.01, with z along the axis of Vzz. These counts move charge from anions to cations, so they compare only between sites with like neighbours, and to about 0.03 electron. A positive imbalance makes Vzz more positive, but uneven p orbitals, which aren't counted, often outweigh it.", "The gradient at Au is less sure than the known error says. Those of linear gold(I) were 11 to 38% too small, and those of square-planar gold(III) up to 1.9 mm/s off, most of all where the measured one is near zero.", "At Y1, Y2, Se1 and Se2, a coarser mesh of k-points may change the gradient by up to a quarter, or by 0.04 × 10²¹ V/m² where it is small.", "Where the asymmetry is near 1, Vzz's sign and axis say little."]}, "run_times": {"this_property": ["r²SCAN single point with electric field gradients (8 atoms, 2,000 k-points): 3.0 min on 4 vCPUs (Intel Xeon).", "r²SCAN single point with electric field gradients on a coarser k-mesh as a check (8 atoms, 960 k-points): 1.8 min on 4 vCPUs (Intel Xeon).", "r²SCAN single point (8 atoms, 432 k-points): 30 s on 4 vCPUs (AMD EPYC).", "Together these used 21 vCPU-minutes."]}}